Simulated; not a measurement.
{"formula": "Fr2RbAmCl6", "space_group": "Fm-3m", "property": "relaxed structure and formation energy", "method": {"name": "r²SCAN+rVV10", "program": "dft", "known_error": "On compounds of Pa to Cm in our tests, with or without rVV10, it missed over 50 measured formation enthalpies by 0.07 to 0.08 eV per atom and 147 volumes by 2.2% on average."}, "notes": ["DFT took every step of the relaxation. No distortion of lower symmetry was looked for, except any that an order of spins or orbitals brings, so the crystal may be unstable against one.", "The values with spin–orbit coupling rest on a further run, with no atom moved and the spins started along c. All the others leave it out. With Pa to Cm we haven't tested the coupling's effect on the formation energy against measurement, and it can differ much between functionals and between programs.", "The hull is built from a list of measured and predicted phases of these elements, in the same method. Most of those were relaxed by a learned potential and then loosely by DFT, which in a few left the potential's cell as it was.", "The density takes Am's mass number as 243.", "Our list of phases has no other structure of this formula, so none was compared.", "Nearly all the compounds of Am and Fr from which the hull is built are copies of like elements' compounds, so a missing competing phase is likelier than usual.", "A partly filled 5f shell has several states in r²SCAN, and a calculation can end in one that is up to 0.1 eV per atom above the lowest, with another gap and another ranking of the magnetic orders. In our tests against measurement, r²SCAN bound trivalent americium too weakly, by about 0.8 eV for each Am atom, and tetravalent by 0.4. So it can make americium divalent where it really isn't.", "The moments on americium are the spins alone, without the orbital moment. In trivalent americium, the usual kind, the orbital moment cancels the spin, so americium may really have no moment.", "Francium and americium have no stable isotopes, so this crystal is radioactive.", "With spin–orbit coupling a gap in r²SCAN+rVV10 is usually too narrow, so it needn't be nearer the real one than the gap without.", "r²SCAN+rVV10 can choose the wrong magnetic order, or give one to a crystal that really has none."], "caution": "Some of these results are doubtful; see the notes after them.", "structure": {"cell": {"a": 11.469}, "sites": [["Fr", "8c", 0.25, 0.25, 0.25], ["Rb", "4a", 0, 0, 0], ["Am", "4b", 0.5, 0.5, 0.5], ["Cl", "24e", 0.2658, 0, 0]], "relaxed_in": "r²SCAN+rVV10", "before_relaxation": {"source": "a guess, made by putting other elements into another crystal's structure, with its cell estimated from like compounds, by learned potentials and a fit to DFT's volumes", "space_group": "Fm-3m", "cell": {"a": 11.67}, "sites": [["Fr", "8c", 0.25, 0.25, 0.25], ["Rb", "4a", 0, 0, 0], ["Am", "4b", 0.5, 0.5, 0.5], ["Cl", "24e", 0.269, 0, 0]]}}, "values": {"formation_energy_eV_per_atom": -2.34, "energy_above_hull_meV_per_atom": 40, "band_gap_eV": 0.68, "gap_is_direct": false, "least_direct_gap_eV": 0.74, "density_g_per_cm3": 4.35, "volume_Å3_per_atom": 37.72, "magnetic_order": "ferromagnetic", "kind_of_order_is_decided_in_this_method": false, "net_moment_μB_per_formula_unit": 6.0, "formation_energy_with_spin_orbit_eV_per_atom": -2.352, "band_gap_with_spin_orbit_eV": 0.49, "dimensions_of_bonding": 3, "is_polar": false, "nearest_neighbours_Å": {"Am–Cl": 2.69, "Rb–Cl": 3.05, "Fr–Cl": 4.06}, "neighbours": {"Fr": "12 Cl at 4.06 Å [FrCl₁₂ cuboctahedron]", "Rb": "6 Cl at 3.05 Å [RbCl₆ octahedron]", "Am": "6 Cl at 2.69 Å [AmCl₆ octahedron]", "Cl": "1 Am at 2.69 Å, 1 Rb at 3.05 Å and 4 Fr at 4.06 Å"}, "lowest_mixture_of_other_formulas": [{"formula": "Fr3AmCl6", "space_group": "C2/c", "share_of_atoms": 0.5, "formation_energy_eV_per_atom": -2.373, "structure_is_by_analogy": true}, {"formula": "Rb2AmCl5", "space_group": "Pnma", "share_of_atoms": 0.4, "formation_energy_eV_per_atom": -2.418, "structure_is_by_analogy": true}, {"formula": "FrCl", "space_group": "Pm-3m", "share_of_atoms": 0.1, "formation_energy_eV_per_atom": -2.266, "structure_is_by_analogy": true}], "energy_above_that_mixture_meV_per_atom": 40}, "notes_on_the_results": {"notes": ["The formation energy is relative to bcc Fr (a calculated form, as the solid has never been made), bcc Rb, double hcp Am (antiferromagnetic in r²SCAN+rVV10, unlike the real metal) and Cl₂ molecules.", "The relaxed crystal is itself among the listed phases, one built by analogy with a form of Cs₂RbSmCl₆.", "The magnetic order is undecided, since the lowest states are too close to rank with confidence. The spins lie 8.0 Å or more apart and hardly couple, so they would be paramagnetic at all but the lowest temperatures.", "A distortion to a lower symmetry strains the crystal by up to 1.5%, which is averaged out in the structure that is given.", "The band gap is indirect, from Γ to L. Both edges of the gap belong to the majority spin. The least direct gap within one spin lies at L. r²SCAN puts the filled 5f levels of americium too high and the empty ones too low, so the real gap may be much wider than r²SCAN's, as it was by 1.5 to 2 eV in our tests of three dioxides.", "Spin–orbit coupling changes the gap by at most a third, and on average narrows the direct gaps by under a third of the least one, so the bands are taken not to be inverted by it."]}, "run_times": {"relaxation_and_ground_state": ["r²SCAN+rVV10 single point, 10 runs (10 atoms, spin-polarised): from 48 s (3×3×3 k-mesh, light settings) to 2.1 min (4×4×4 k-mesh, light settings) on 4 vCPUs (Intel Xeon), summing to 12 min.", "r²SCAN+rVV10 single point, 6 runs (spin-polarised): from 25 s (20 atoms, 25 k-points, light settings) to 55 s (20 atoms, 64 k-points) on 16 vCPUs (Intel Xeon), summing to 3.9 min.", "r²SCAN+rVV10 relaxation, 4 runs (spin-polarised): from 41 s (10 atoms, 6×6×6 k-mesh, 2 steps) to 3.3 min (20 atoms, 36 k-points, 6 steps) on 16 vCPUs (Intel Xeon), summing to 9.2 min.", "r²SCAN+rVV10 single point with band energies, 2 runs (10 atoms, 5×5×5 k-mesh, spin-polarised): 46 s (bands at 14 k-points) and 48 s (bands at 61 k-points) on 16 vCPUs (Intel Xeon).", "r²SCAN+rVV10 single point with band energies (10 atoms, 3×3×3 k-mesh, bands at 11 k-points, spin-polarised): 83 s on 4 vCPUs (Intel Xeon).", "r²SCAN+rVV10+SOC single point with band energies, 2 runs (10 atoms, 3×3×3 k-mesh): 3.2 min (bands at 11 k-points) and 5.3 min (with a search for the band edges over many further k-points) on 16 vCPUs (Intel Xeon).", "Together these used 7.1 vCPU-hours."]}}